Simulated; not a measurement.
{"property": "formation energy and charge levels of a defect in a 2D semiconductor or insulator", "host": "monolayer MoSe₂ (2H)", "formula": "MoSe2", "defect": "Re on a site of Mo beside Cl on a site of Se", "symbol": "Re_Mo–Cl_Se", "series": ["Atoms on a site of Mo, beside Cl on a site of Se, in monolayer MoSe₂, with what is put in changing", "Monolayers with Re on the site of a cation beside Cl on the site of an anion, with the host changing"], "method": "Plane-wave PAW DFT in our DFT code, on a free-standing monolayer that repeats only in its plane, with no symmetry and no vibrations. r²SCAN+rVV10 made 92 rough relaxations in a cell of 48 sites at one k-point, from different sites, remade bonds, random moves and net spins, and from the lowest neutral shapes among 120 relaxations in a learned potential. The search had no starts from the learned potential PET-MAD. In 3,051 other cases its starts gave a neutral form over 0.1 eV (4% of a typical gap) below the other first starts' in 1.0%, and such a form of another defect in 2.4%. That test covered only neutral states. r²SCAN+rVV10 relaxed the lowest few at each charge in the main cell of 108 sites at Γ, and HSE06, which has no dispersion here, relaxed the lowest few of those, and each charge's shape at the next. r²SCAN+rVV10 also tried HSE06's lowest. rev-vdW-DF2 relaxed only r²SCAN+rVV10's lowest, or failing that HSE06's. Each of these three functionals has its own lattice, which is held. Forces were brought under 0.025 eV/Å. The charges from −2 to +2 were tried. The screened hybrid is a single point on HSE06's structure. It is r²SCAN with a share of exact exchange that follows the sheet's calculated screening, from 6% at short range to 100% at long range. Spin–orbit coupling is only in the values that name it, which are single points with any moment along the normal. Each listed charge's lowest state in the main cell was tested by our DFT code's search for lower electronic states. A charged cell is corrected to a lone defect by our own form of the dielectric-slab correction (after Komsa and others, Phys. Rev. X 4, 031044), with r²SCAN+rVV10's static polarisabilities and the far atoms' potentials.", "lab_check_and_known_error": "This kind missed its lab check for levels, sites and ionisation energies, and passed it for the type of doping. The levels were measured by tunnelling in Mo and W dichalcogenides on substrates, while these sheets are free, and are themselves uncertain by 0.1 to 0.35 eV. With spin–orbit shifts added, HSE06's one-electron levels missed 21 measured depths by 0.30 eV on average (14% of the gap, against a mark of 10%), mostly by being shallower, and ordered 87% of clearly different pairs rightly. Its charge transition levels missed 12 by 0.29 eV (15%), the screened hybrid's by 0.27 (14%), and both ordered only 55% rightly. HSE06 had the measured type of doping in 24 of 26 cases, and the site, shape or spin in 10 of 14, some of them measured on thicker crystals, and two hosts' ionisation energies missed by 3% on average. Before doubtful measurements were set aside those were 25 of 29, 10 of 15 and, for three hosts, 6%. No formation energy was checked against a measurement. In r²SCAN+rVV10, and mostly in Mo and W dichalcogenides, a cell about twice as large moved formation energies and levels by 0.02 eV on average (under 1% of the mean energy or gap), though a shallow carrier's can move by 0.2. In that functional VASP repeated 49 formation energies to 0.02 eV on average (0.7% of their mean size), and 99 levels to under 0.01 eV (0.3% of the gap). In 59 cases from across this kind, a search with three times the starts found an HSE06 state that was over 0.1 eV lower (4% of a typical gap) at 10 of 195 charges, by up to 0.85 eV, though at none in a Mo or W dichalcogenide.", "definitions": "A defect counts as named while its guests stay near their sites and no other atom leaves its own by most of a bond. Other defects of the same atoms, such as swaps, weren't searched in full. Charge transition levels are thermodynamic, between the lowest shapes and spins found at each charge, and include the weakly screened energy of charging a sheet in vacuum. Of the band gaps, only the screened hybrid's and G₀W₀'s have that energy too, so a level just beyond another method's edge (a negative depth) can be inside a free sheet's gap. The screened hybrid's depths can be a few tenths of an eV too large, as its gap is mostly wider than G₀W₀'s and lacks spin–orbit coupling. A substrate or a dielectric would narrow the gap, and make donors and acceptors shallower. A carrier spreads over the cell if its mean weight on the outer half of the atoms is over 60% of that on all. A charge that is only such a carrier isn't counted, and a method that doesn't hold a charge has no value for its levels. A defect that is positive at mid-gap acts as a donor, and one that is negative as an acceptor, while a neutral one may still be a deep trap. There two charges are given where a level lies within 0.1 eV, and a neutral defect's spread carrier counts as given up. The screening length is 2π times the in-plane polarisability. One-electron levels are Kohn–Sham eigenvalues above that method's valence band, aligned by the far atoms with no charge correction. They're among the ten bands on either side of the last filled one, less those that spread over the cell. Without spin or spin–orbit coupling each holds two electrons. HSE06's solid reservoirs have r²SCAN+rVV10's cells, which are scaled to its own minimum unless they hold layers, chains or molecules. In a limit that is rich in one of the host's elements, the monolayer sets the other's, and no further compound is considered. A method in which the monolayer is unstable against its elements has no such limits. Heights count from the bent sheet, and nearest atoms are in Å from the defect's middle, with z along the normal. Moments are Hirshfeld's. A small v is a vacancy.", "notes": ["HSE06 suits metals poorly, so its formation energies that rest on metallic Re are less sure, though the levels don't rest on that. In HSE06, r²SCAN+rVV10 and rev-vdW-DF2 that metal has a cohesion of about 6.8, 8.0 and 8.1 eV an atom.", "Re_Mo–Cl_Se(-1) has another spin within 0.05 eV in HSE06, so its spin is undecided.", "In HSE06 the level to the charge -2 lies well inside the conduction band, and isn't listed.", "In HSE06 the charge +2 is stable over less than 0.15 eV, which is within the method's error."], "host_values": {"lattice_constants_Å": {"HSE06": [3.281], "r²SCAN+rVV10": [3.304], "rev-vdW-DF2": [3.304]}, "bonds_in_HSE06_Å": {"Mo–Se": [2.51]}, "band_gap_eV": {"HSE06": 1.98, "screened hybrid": 2.44, "r²SCAN+rVV10": 1.57, "rev-vdW-DF2": 1.49, "r²SCAN+rVV10 with spin–orbit coupling": 1.46, "G₀W₀ from r²SCAN, on HSE06's structure": 2.18}, "valence_band_from_the_vacuum_eV": {"HSE06": -5.72, "screened hybrid": -5.99, "r²SCAN+rVV10": -5.58, "rev-vdW-DF2": -5.53, "r²SCAN+rVV10 with spin–orbit coupling": -5.48}, "static_screening_length_in_r²SCAN+rVV10_Å": 49.5, "carriers_trapped_by_the_perfect_sheet": {"about": "In the same cells and methods, the sheet with no defect was searched for a pair of holes or of electrons that traps itself, from joined atoms and broken bonds, and in HSE06 for a single carrier, from a few distortions. A positive depth means that they are lower trapped than in the band, and a negative one that the state is metastable. No barrier to trapping was calculated, and none of this was checked against a measurement.", "states": [{"carriers": "an electron", "structure_in_HSE06": "No bond is made or broken. The largest moment is 0.53 μB, on Mo.", "transition": "(0/-1)", "below_the_conduction_band_eV": {"HSE06": -0.29, "screened hybrid": -0.07}}]}, "formation_energy_eV_per_formula_unit": {"HSE06": -2.31, "r²SCAN+rVV10": -2.05, "rev-vdW-DF2": -1.85}}, "formation_energy_when_neutral_eV": {"from hcp Re, Cl₂ gas, bcc Mo and solid Se (P3_121)": {"HSE06": 2.49, "r²SCAN+rVV10": 2.25, "rev-vdW-DF2": 2.15}, "on the two limits": "They are lower bounds, since a guest's own compounds with the host's elements may form first, which can raise them by several eV.", "Mo-rich, with Re from hcp Re and Cl from Cl₂ gas": {"HSE06": 1.33, "r²SCAN+rVV10": 1.22, "rev-vdW-DF2": 1.23}, "Se-rich, with Re from hcp Re and Cl from Cl₂ gas": {"HSE06": 0.18, "r²SCAN+rVV10": 0.2, "rev-vdW-DF2": 0.3}}, "energy_to_part_it_into_its_two_neutral_defects_eV": {"HSE06": 0.31, "r²SCAN+rVV10": 0.31, "rev-vdW-DF2": 0.45}, "charge_with_the_Fermi_level_at_mid_gap": {"HSE06": "+1 or 0", "screened hybrid": "+1 or 0", "r²SCAN+rVV10": "+1 or 0", "rev-vdW-DF2": "0"}, "charges_stable_within_the_gap": {"HSE06": [2, 1, 0], "screened hybrid": [2, 1, 0, -1]}, "charge_transition_levels": [{"transition": "(+2/+1)", "from_the_vacuum_eV": {"HSE06": -5.59, "screened hybrid": -5.61, "r²SCAN+rVV10": -5.63, "rev-vdW-DF2": -5.59, "r²SCAN+rVV10 with spin–orbit coupling": -5.64}, "above_the_valence_band_eV": {"HSE06": 0.13, "screened hybrid": 0.37, "r²SCAN+rVV10": -0.05, "rev-vdW-DF2": -0.05, "r²SCAN+rVV10 with spin–orbit coupling": -0.16}, "below_the_conduction_band_eV": {"HSE06": 1.85, "screened hybrid": 2.06, "r²SCAN+rVV10": 1.62, "rev-vdW-DF2": 1.55, "r²SCAN+rVV10 with spin–orbit coupling": 1.62}}, {"transition": "(+1/0)", "from_the_vacuum_eV": {"HSE06": -4.78, "screened hybrid": -4.76, "r²SCAN+rVV10": -4.8, "rev-vdW-DF2": -4.93, "r²SCAN+rVV10 with spin–orbit coupling": -4.82}, "above_the_valence_band_eV": {"HSE06": 0.94, "screened hybrid": 1.22, "r²SCAN+rVV10": 0.78, "rev-vdW-DF2": 0.6, "r²SCAN+rVV10 with spin–orbit coupling": 0.66}, "below_the_conduction_band_eV": {"HSE06": 1.03, "screened hybrid": 1.21, "r²SCAN+rVV10": 0.79, "rev-vdW-DF2": 0.89, "r²SCAN+rVV10 with spin–orbit coupling": 0.8}}, {"transition": "(0/-1)", "from_the_vacuum_eV": {"HSE06": -3.72, "screened hybrid": -3.73, "r²SCAN+rVV10": -3.79, "rev-vdW-DF2": -3.78, "r²SCAN+rVV10 with spin–orbit coupling": -3.79}, "above_the_valence_band_eV": {"HSE06": 2.0, "screened hybrid": 2.25, "r²SCAN+rVV10": 1.79, "rev-vdW-DF2": 1.75, "r²SCAN+rVV10 with spin–orbit coupling": 1.69}, "below_the_conduction_band_eV": {"HSE06": -0.03, "screened hybrid": 0.18, "r²SCAN+rVV10": -0.22, "rev-vdW-DF2": -0.26, "r²SCAN+rVV10 with spin–orbit coupling": -0.23}}], "agreement_of_the_methods": "HSE06, r²SCAN+rVV10 and rev-vdW-DF2 agree on the sign of the formation energy from the elements, and span 0.34 eV, or 14% of the largest. HSE06, screened hybrid, r²SCAN+rVV10 and rev-vdW-DF2 agree on its charge at mid-gap, though a level lies close to there. From the vacuum, the 4 functionals' (+2/+1) levels span 0.04 eV, or 2% of HSE06's gap. From the vacuum, the 4 functionals' (+1/0) levels span 0.17 eV, or 9% of HSE06's gap. From the vacuum, the 4 functionals' (0/-1) levels span 0.07 eV, or 4% of HSE06's gap.", "states": [{"charge": 2, "method": "HSE06", "net_spin_μB": 0, "structure": "One Re lies on a site of Mo, with 1 Cl at 2.42 Å, 5 Se at 2.50 Å and 6 Mo at 3.25 (×2), 3.27 (×2) and 3.29 (×2) Å. One Cl lies 0.12 Å inwards from a site of Se, with 1 Re at 2.42 Å and 2 Mo at 2.45 Å. The two sites are 2.51 Å apart. The Re and the Cl are 2.42 Å apart.", "Bader_charges_e": ["Re +0.72", "Cl -0.52"], "one_electron_levels_in_the_gap_eV": {"HSE06": ["1.54: empty, 48% on Mo, 25% on Re, 22% on Se, 5% on Cl", "1.69: empty, 55% on Mo, 27% on Se, 14% on Re, 5% on Cl", "1.77: empty, 42% on Mo, 28% on Se, 25% on Re, 5% on Cl", "1.95: empty, 65% on Mo, 30% on Se"], "r²SCAN+rVV10 with spin–orbit coupling": ["0.95 (×2): empty", "1.12 (×2): empty", "1.25 (×2): empty", "1.37 (×2): empty", "1.43 (×2): empty"]}, "charge_correction_eV": 2.87, "nearest_atoms": ["Re 0.00 -0.94 0.00", "Cl 0.00 0.94 1.53", "Mo -1.64 1.91 0.00", "Mo 1.64 1.91 0.00", "Se 1.61 -1.88 -1.64", "Se -1.61 -1.88 -1.64", "Se 1.63 -1.88 1.65", "Se -1.63 -1.88 1.65", "Se 0.00 0.95 -1.64", "Mo 3.25 -0.92 0.00", "Mo -3.25 -0.92 0.00", "Mo 1.63 -3.77 0.01", "Mo -1.63 -3.77 0.01", "Se -1.64 3.80 1.65", "Se 1.64 3.80 1.65", "Se 3.28 0.97 1.65", "Se -3.28 0.97 1.65"]}, {"charge": 1, "method": "HSE06", "net_spin_μB": 1, "structure": "One Re lies 0.11 Å along the normal and 0.09 Å sideways from a site of Mo, with 5 Se at 2.46 (×3) and 2.50 (×2) Å, 1 Cl at 2.85 Å and 6 Mo at 3.21 (×2), 3.27 (×2) and 3.36 (×2) Å. One Cl lies 0.08 Å outwards and 0.18 Å sideways from a site of Se, with 2 Mo at 2.47 Å and 1 Re at 2.85 Å. The two sites are 2.51 Å apart. The Re and the Cl are 2.85 Å apart.", "largest_moments_μB": ["Re 0.74", "Cl 0.11", "Mo 0.06", "Mo 0.06"], "Bader_charges_e": ["Re +0.71", "Cl -0.56"], "one_electron_levels_in_the_gap_eV": {"HSE06": ["0.28: up, filled, 33% on Re, 27% on Mo, 27% on Se, 13% on Cl", "1.81 (×2): up, empty, 62% on Mo, 22% on Se, 14% on Re", "1.79: down, empty, 42% on Mo, 27% on Re, 23% on Se, 7% on Cl"], "r²SCAN+rVV10 with spin–orbit coupling": ["0.36: filled", "1.18: empty", "1.28: empty", "1.31: empty"]}, "charge_correction_eV": 0.72, "nearest_atoms": ["Re 0.00 -1.08 -0.12", "Cl 0.00 1.08 1.74", "Se 1.60 -1.92 1.60", "Se -1.60 -1.92 1.60", "Se 0.00 0.88 -1.60", "Se 1.67 -1.96 -1.71", "Se -1.67 -1.96 -1.71", "Mo -1.63 1.85 0.05", "Mo 1.63 1.85 0.05", "Se -1.65 3.77 1.67", "Se 1.65 3.77 1.67", "Mo 1.64 -3.83 -0.04", "Mo -1.64 -3.83 -0.04", "Mo 3.26 -0.98 0.00", "Mo -3.26 -0.98 0.00", "Se -3.28 0.90 1.67", "Se 3.28 0.90 1.67"]}, {"charge": 0, "method": "HSE06", "net_spin_μB": 0, "structure": "One Re lies 0.22 Å along the normal and 0.14 Å sideways from a site of Mo, with 5 Se at 2.44 (×3) and 2.49 (×2) Å and 6 Mo at 3.17 (×2), 3.29 (×2) and 3.40 (×2) Å. One Cl lies 0.24 Å outwards and 0.33 Å sideways from a site of Se, with 2 Mo at 2.50 Å. The two sites are 2.51 Å apart. The Re and the Cl are 3.19 Å apart.", "Bader_charges_e": ["Re +0.65", "Cl -0.58"], "one_electron_levels_in_the_gap_eV": {"HSE06": ["0.68: filled, 45% on Re, 25% on Se, 21% on Mo, 8% on Cl"], "r²SCAN+rVV10 with spin–orbit coupling": ["0.74 (×2): filled"]}, "nearest_atoms": ["Re 0.00 -1.18 -0.24", "Cl 0.00 1.18 1.91", "Se -1.56 -1.95 1.54", "Se 1.56 -1.95 1.54", "Mo 1.60 1.79 0.09", "Mo -1.60 1.79 0.09", "Se 0.00 0.83 -1.59", "Se 1.72 -2.02 -1.76", "Se -1.71 -2.02 -1.76", "Se -1.66 3.73 1.68", "Se 1.66 3.73 1.69", "Mo 1.65 -3.89 -0.08", "Mo -1.65 -3.89 -0.08", "Se 3.27 0.82 1.68", "Mo 3.27 -1.04 -0.02", "Mo -3.27 -1.04 -0.02", "Se -3.28 0.82 1.68"], "next_states_found": [{"higher_by_eV": {"HSE06": 0.17}, "net_spin_μB": 2, "structure": "One Re lies 0.13 Å along the normal and 0.25 Å sideways from a site of Mo, with 5 Se at 2.46 (×2), 2.47, 2.49 and 2.52 Å, 1 Cl at 2.97 Å and 6 Mo at 3.09, 3.13, 3.19, 3.38, 3.44 and 3.64 Å. One Cl lies 0.06 Å outwards and 0.17 Å sideways from a site of Se, with 2 Mo at 2.47 and 2.50 Å and 1 Re at 2.97 Å. The two sites are 2.51 Å apart. The Re and the Cl are 2.97 Å apart."}, {"higher_by_eV": {"HSE06": 0.21}, "net_spin_μB": 0, "structure": "One Re lies 0.32 Å sideways from a site of Mo, with 5 Se at 2.41, 2.45, 2.52 and 2.54 (×2) Å, 1 Cl at 2.52 Å and 5 Mo at 3.00, 3.04, 3.20, 3.32 and 3.64 Å. One Cl lies 0.13 Å inwards and 0.09 Å sideways from a site of Se, with 2 Mo at 2.46 and 2.50 Å and 1 Re at 2.52 Å. The two sites are 2.51 Å apart. The Re and the Cl are 2.52 Å apart."}]}, {"charge": -1, "method": "HSE06", "net_spin_μB": 1, "structure": "One Re lies 0.23 Å along the normal and 0.11 Å sideways from a site of Mo, with 5 Se at 2.42, 2.44 (×2) and 2.50 (×2) Å and 6 Mo at 3.19 (×3), 3.28, 3.30 and 3.32 Å. One Cl lies 0.38 Å outwards and 0.32 Å sideways from a site of Se, with 2 Mo at 2.50 and 2.53 Å. The two sites are 2.52 Å apart. The Re and the Cl are 3.27 Å apart.", "largest_moments_μB": ["Mo 0.70", "Mo 0.28", "Mo 0.07", "Mo -0.07"], "Bader_charges_e": ["Re +0.61", "Cl -0.59"], "one_electron_levels_in_the_gap_eV": {"HSE06": ["0.61: up, filled, 40% on Re, 27% on Mo, 26% on Se, 7% on Cl", "1.10: up, filled, 64% on Mo, 28% on Se, 6% on Re", "0.27: down, filled, 68% on Mo, 29% on Se", "0.70: down, filled, 43% on Re, 26% on Se, 23% on Mo, 8% on Cl"], "r²SCAN+rVV10 with spin–orbit coupling": ["0.12: filled", "0.80: filled", "0.89: filled", "1.24: filled"]}, "charge_correction_eV": 0.73, "nearest_atoms": ["Re 0.03 -1.16 -0.26", "Cl -0.03 1.16 2.04", "Mo 1.46 1.68 0.11", "Se 1.60 -1.93 1.53", "Se -1.51 -1.95 1.52", "Mo -1.54 1.74 0.09", "Se -0.01 0.80 -1.69", "Se 1.76 -2.01 -1.76", "Se -1.68 -2.03 -1.77", "Se -1.61 3.71 1.68", "Se 1.73 3.69 1.67", "Mo 1.69 -3.88 -0.08", "Mo -1.61 -3.89 -0.08", "Se -3.24 0.80 1.67", "Se 3.30 0.85 1.65", "Mo 3.32 -1.04 -0.03", "Mo -3.24 -1.06 -0.03"], "next_states_found": [{"higher_by_eV": {"HSE06": 0.0}, "net_spin_μB": 3, "structure": "One Re lies 0.15 Å along the normal and 0.35 Å sideways from a site of Mo, with 5 Se at 2.46 (×2), 2.49 (×2) and 2.52 Å and 4 Mo at 3.04 (×2) and 3.30 (×2) Å. One Cl lies 0.17 Å sideways from a site of Se, with 2 Mo at 2.49 Å. The two sites are 2.52 Å apart. The Re and the Cl are 3.06 Å apart."}, {"higher_by_eV": {"HSE06": 0.02}, "net_spin_μB": 1, "structure": "One Re lies 0.16 Å along the normal and 0.35 Å sideways from a site of Mo, with 5 Se at 2.43, 2.46 (×2) and 2.51 (×2) Å and 5 Mo at 3.01, 3.09, 3.16, 3.43 and 3.64 Å. One Cl lies 0.09 Å outwards and 0.22 Å sideways from a site of Se, with 2 Mo at 2.48 and 2.50 Å. The two sites are 2.51 Å apart. The Re and the Cl are 3.12 Å apart. Its moments are opposed (a broken-symmetry state), so this isn't a true gap between multiplets."}]}], "lowest_neutral_shapes_of_the_search": [{"method": "r²SCAN+rVV10, roughly, in the small cell", "above_the_lowest_eV": 0.0, "net_spin_μB": 0, "structure": "One Re lies 0.22 Å along the normal and 0.15 Å sideways from a site of Mo, with 5 Se at 2.44 (×3) and 2.50 (×2) Å and 6 Mo at 3.19 (×2), 3.30, 3.32 and 3.42 (×2) Å. One Cl lies 0.24 Å outwards and 0.33 Å sideways from a site of Se, with 2 Mo at 2.51 Å. The two sites are 2.52 Å apart. The Re and the Cl are 3.22 Å apart."}, {"method": "r²SCAN+rVV10, roughly, in the small cell", "above_the_lowest_eV": 0.15, "net_spin_μB": 2, "structure": "One Re lies 0.13 Å along the normal and 0.25 Å sideways from a site of Mo, with 5 Se at 2.46, 2.48 (×3) and 2.53 Å, 1 Cl at 2.97 Å and 6 Mo at 3.09, 3.14, 3.22, 3.40, 3.48 and 3.64 Å. One Cl lies 0.06 Å outwards and 0.15 Å sideways from a site of Se, with 2 Mo at 2.50 and 2.52 Å and 1 Re at 2.97 Å. The two sites are 2.53 Å apart. The Re and the Cl are 2.97 Å apart."}, {"method": "r²SCAN+rVV10, roughly, in the small cell", "above_the_lowest_eV": 0.23, "net_spin_μB": 0, "structure": "One Re lies 0.06 Å along the normal and 0.28 Å sideways from a site of Mo, with 5 Se at 2.42, 2.47, 2.50 and 2.55 (×2) Å, 1 Cl at 2.66 Å and 6 Mo at 3.03, 3.08, 3.22, 3.35, 3.61 and 3.64 Å. One Cl lies 0.06 Å sideways from a site of Se, with 2 Mo at 2.49 and 2.53 Å and 1 Re at 2.66 Å. The two sites are 2.53 Å apart. The Re and the Cl are 2.65 Å apart."}], "run_times": ["r²SCAN+rVV10 single point in our DFT code (48 atoms): 16 s on 4 vCPUs (AMD EPYC).", "r²SCAN+rVV10 rough relaxations of the search, up to eight in turn, in our DFT code, 22 runs (48 atoms): 68 to 7,051 s each on 4 vCPUs (AMD EPYC 9755).", "relaxations with a learned potential, and not DFT (48 atoms): 3 s on one shared H100.", "r²SCAN+rVV10 single point in our DFT code, 7 runs (108 atoms): 37 to 219 s each on 16 vCPUs (AMD EPYC, AMD EPYC 9755).", "r²SCAN+rVV10 relaxation in our DFT code, 16 runs (108 atoms): 87 to 962 s each on 16 vCPUs (AMD EPYC 9755, Intel Xeon 6975P-C).", "HSE06 single point in our DFT code (108 atoms): 18 s on one H200.", "HSE06 relaxation in our DFT code, 22 runs (108 atoms): 13 to 45 s each on one H100.", "HSE06 search for a lower electronic state in our DFT code, 7 runs (108 atoms): 42 to 135 s each on one H100.", "r²SCAN+rVV10 search for a lower electronic state in our DFT code, 6 runs (108 atoms): 459 to 967 s each on 16 vCPUs (AMD EPYC 9755).", "screened hybrid single point in our DFT code (108 atoms): 23 s on one H200.", "screened hybrid single point with a search for a lower electronic state in our DFT code, 5 runs (108 atoms): 41 to 145 s each on one H100.", "rev-vdW-DF2 single point in our DFT code (108 atoms): 30 s on 16 vCPUs (AMD EPYC).", "rev-vdW-DF2 relaxation with a search for a lower electronic state in our DFT code, 5 runs (108 atoms): 118 to 389 s each on 16 vCPUs (AMD EPYC 9755, Intel Xeon 6975P-C).", "r²SCAN+rVV10 spin–orbit single point in our DFT code (108 atoms): 14 s on one H200.", "r²SCAN+rVV10 spin–orbit single point with a search for a lower electronic state in our DFT code, 5 runs (108 atoms): 22 to 56 s each on one H100."]}